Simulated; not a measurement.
{"formula": "RbRe2O2F9", "space_group": "P2/c", "property": "refractive index and optical absorption", "method": {"name": "r²SCAN+rVV10 by independent particles, moved to HSE06's gap, without excitons, local fields, phonons or spin–orbit coupling", "program": "dft", "known_error": "We have no test on magnets, and in our tests on 54 other crystals with direct gaps over 1.2 eV, it missed the refractive index measured below the gap by 3% on average."}, "notes": ["In a magnet one shift for all transitions is crude, and those within an ion's own shell, which colour many such crystals, are missing. Local fields would lower the index and the absorption most for light polarised perpendicular to its layers. In our tests on four layered semiconductors, that index less the one within the layers was 0.2 to 0.6 too high, so a large birefringence may be half the real one, and a small one many times too small or of the wrong sign. If p, d or f levels of Re form a band edge, spin–orbit coupling mixes them, which can brighten a weak or forbidden transition, though not one that parity forbids, and can shrink the spread between polarisations.", "Spin–orbit coupling, which is left out, may change the gap and this spectrum.", "The onsets share the error of HSE06's gap. In our one test on a magnet of a 4d or 5d metal HSE06's gap was about 2 eV wider than the measured one, and in 44 magnetic insulators of 3d metals it missed by 0.7 eV on average.", "Coordinates of k are in the reciprocal axes of the conventional cell.", "The remaining notes are on the crystal's structure and ground state.", "Without a U, the gap in r²SCAN+rVV10 of a compound with moments on an open d shell can be several times too narrow.", "With spin–orbit coupling a gap in r²SCAN+rVV10 is usually too narrow, so it needn't be nearer the real one than the gap without.", "The magnetic orders were compared without spin–orbit coupling, which is strong on Re, and can change which is lowest.", "r²SCAN+rVV10 can choose the wrong magnetic order, or give one to a crystal that really has none."], "caution": "Some of these results are doubtful; see the notes after them.", "structure": {"cell": {"a": 5.69, "b": 5.08, "c": 14.505, "beta": 106.96}, "sites": [["Rb", "2e", 0, 0.1691, 0.25], ["Re", "4g", 0.3558, 0.2553, 0.6058], ["O", "4g", 0.2414, 0.3802, 0.4965], ["F", "2f", 0.5, 0.8975, 0.25], ["F", "4g", 0.1147, 0.3634, 0.6633], ["F", "4g", 0.2009, 0.0754, 0.0908], ["F", "4g", 0.3597, 0.0875, 0.9051], ["F", "4g", 0.4427, 0.4634, 0.3353]], "relaxed_in": "r²SCAN+rVV10", "starting_structure": "a guess, made by putting other elements into another crystal's structure, and relaxing or resizing it with learned potentials"}, "values": {"refractive_index_at_long_wavelengths": 1.68, "electronic_permittivity": 2.81, "refractive_index_at_589_nm": 1.7, "refractive_index_at_589_nm_by_polarisation": {"at 8° from a": 1.65, "along b": 1.67, "nearly perpendicular to the ab plane": 1.78}, "birefringence_at_long_wavelengths": 0.122, "birefringence_at_589_nm": 0.13, "abbe_number": 40, "onset_of_direct_absorption_at_1_per_μm_eV": 3.26, "onset_above_band_gap_eV": 0.13, "onset_of_direct_absorption_at_10_per_μm_eV": 6.73, "direct_absorption_at_589_nm_per_μm": 0, "efficiency_of_an_ideal_solar_cell_0.5_μm_thick_by_direct_absorption_percent": 1.4}, "ground_state": {"method": "r²SCAN+rVV10", "program": "dft", "energy_above_hull_meV_per_atom": 0, "magnetic_order": "ferrimagnetic", "kind_of_order_is_decided_in_this_method": false}, "notes_on_the_results": {"notes": ["Every transition is moved up by 1.50 eV, which makes the least direct gap 3.19 eV, as in HSE06. The band gap in HSE06 is 3.13 eV, and without a phonon or the flip of a spin nothing is absorbed between the two.", "The transition across r²SCAN+rVV10's least direct gap, at a point near k = (0.42, 0.5, −0.42), is forbidden or nearly so: its Kane energy 2|p|²/m is under 0.01 eV. No transition at that point up to 3.0 eV higher has a mean Kane energy of 1 eV.", "Some polarisation reaches 1 per μm at 3.22 eV, but from 3.52 to 6.61 eV none does, and only at 6.64 eV do they all. The first polarisation lies at 16° from b and the last at 19° from b, 8° apart. In between, the strongest absorption falls back to 0.00 per μm, at 4.08 eV.", "Up to 10 eV, the mean ε₂, smoothed by 0.1 eV, has a peak of 5.8 at 7.5 eV.", "Sunlight (AM1.5G) offers 1.2 mA/cm² above the band gap of 3.13 eV, of which a film 500 nm thick on a mirror, with no reflection at its front, absorbs 0.5 by direct transitions. With only the radiative loss of a perfect absorber with that gap, a film's efficiency would be 1.4%.", "A weaker band lies below the main absorption, and the onset at 1 per μm may be either's.", "The remaining notes are on the crystal's structure and ground state.", "The magnetic order is undecided, since the lowest states are too close to rank with confidence.", "The gap depends on the order: in r²SCAN+rVV10 and on the same k-points, another state, with opposed spins and no net moment, has a gap that is 0.05 eV wider."]}, "run_times": {"this_property": ["HSE06 single point with band energies (28 atoms, 18 k-points, bands at 9 k-points, spin-polarised): 81 s on 16 vCPUs (Intel Xeon).", "r²SCAN+rVV10 single point with independent-particle optics (28 atoms, 96 k-points, 220 bands, k·p interpolation between the k-points, spin-polarised): 2.9 min on 16 vCPUs (Intel Xeon).", "r²SCAN+rVV10 single point with independent-particle optics (28 atoms, 96 k-points, 1 k-point for the optics, 61 empty bands, spin-polarised): 4.2 min on 16 vCPUs (Intel Xeon).", "Together these used 2.3 vCPU-hours."]}}